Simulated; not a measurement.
{"formula": "Ba2FeO3F", "space_group": "P4/nmm", "property": "effective masses", "method": {"name": "r²SCAN+U without spin–orbit coupling or phonons, as the bare bands' conductivity masses, averaged over each edge's carriers at 300 K", "program": "The DFT code and BoltzTraP2 26.3.1"}, "notes": ["A carrier's mass is the harmonic mean over directions.", "The distance to the next band is the least at one k-point, among the states within 0.1 eV of the edge.", "The masses are averaged over magnetic domains.", "The moments are held in their order, which a real crystal may have lost at 300 K. Another order, even of nearly the same energy, can halve or double a heavy mass.", "Values are capped at 50 mₑ. A heavier mass is only rough, and the interpolation's noise can make it far too light.", "These masses can depend strongly on the U, and with the same U two codes differed by a quarter in one of our tests. Real carriers in such a crystal may hop as small polarons, which are left out.", "The remaining notes are on the crystal's structure and ground state.", "In our tests on oxides, the gap in r²SCAN with a U missed measured ones by 0.5 eV on average, and was about as often too wide as too narrow.", "r²SCAN+U can choose the wrong magnetic order, or give one to a crystal that really has none."], "caution": "Some of these results are doubtful; see the notes after them.", "structure": {"origin_choice": 2, "cell": {"a": 3.977, "c": 14.068}, "sites": [["Ba", "2c", 0.25, 0.25, 0.1044], ["Ba", "2c", 0.25, 0.25, 0.3773], ["Fe", "2c", 0.25, 0.25, 0.7738], ["O", "2c", 0.25, 0.25, 0.9098], ["O", "4f", 0.75, 0.25, 0.25], ["F", "2c", 0.25, 0.25, 0.572]], "relaxed_in": "r²SCAN+U (U = 2.5 eV on Fe)", "starting_structure": "a calculated one from the Open Quantum Materials Database"}, "values": {"electron_mass_mₑ": 37, "electron_masses_by_direction_mₑ": {"in the ab plane": 25, "along c": "over 50"}, "electron_density_of_states_mass_mₑ": 17, "effective_density_of_conduction_states_at_300_K_per_cm3": 1.7e+21, "distance_to_the_next_conduction_band_of_its_spin_eV": 0.0, "hole_mass_mₑ": 1.3, "hole_masses_by_direction_mₑ": {"in the ab plane": 0.86, "along c": "over 50"}, "hole_density_of_states_mass_mₑ": 5.0, "effective_density_of_valence_states_at_300_K_per_cm3": 2.8e+20, "distance_to_the_next_valence_band_of_its_spin_eV": 0.0}, "ground_state": {"method": "r²SCAN+U", "program": "dft", "energy_above_hull_meV_per_atom": 0, "magnetic_order": "antiferromagnetic"}, "notes_on_the_results": {"notes": ["Electrons: 24.8 mₑ in the ab plane and 1100 along c, with a harmonic mean of 36.8. Their density-of-states mass, with all bands and valleys, is 16.7 mₑ. At the edge's own wavevector, the next band of its spin lies 0.07 eV higher. Among the states within 0.1 eV of the edge, that vertical distance falls to zero.", "Holes: 0.86 mₑ in the ab plane and 8900 along c, with a harmonic mean of 1.29. Their density-of-states mass, with all bands and valleys, is 4.95 mₑ. Two bands of one spin meet at the edge.", "The magnetic cell is twice as large as the crystal's primitive cell. That folds the bands, so the next band can be the same one, brought from another wavevector."], "on_the_method": {"known_error": "We have no test on magnets or on bands as narrow as its electrons', whose masses depend strongly on the functional and the U, and whose real carriers often hop as small polarons."}}, "run_times": {"this_property": ["r²SCAN+U single point with band energies, 6 runs (28 atoms, 100 k-points, spin-polarised): from 20 s (bands at 1 k-point) to 6.6 min (bands at 320 k-points) on 16 vCPUs, summing to 12 min.", "BoltzTraP2, band interpolation and Boltzmann transport (28 atoms, 26 bands, 451 irreducible k-points): 7 s on 4 vCPUs (Intel Xeon).", "Together these used 3.2 vCPU-hours."]}}